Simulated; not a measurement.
{"formula": "AlO(OH)", "space_group": "Pmn2_1", "property": "the elastic constants, and the bulk, shear and Young's moduli", "method": {"name": "small strains, starting from the crystal as relaxed in r²SCAN+D4", "program": "our DFT code", "run_in": "r²SCAN+D4", "as_run": ["Our DFT code strained the relaxed crystal, in r²SCAN+D4."], "in_general": "The cell is strained slightly along each independent direction, its atoms are relaxed, and the elastic constants are read from the stresses, in the ground state's own method and magnetic order. The moduli are Hill's means for a dense polycrystal at 0 K. They say how a perfect crystal gives at first, and nothing of when it yields or breaks. Our DFT code, VASP or ABINIT gives the forces and stresses, and our own scripts fit the constants to them. Outside our DFT code they also relax the atoms, and they correct VASP's stress for its cutoff."}, "notes": ["Our DFT code strained the relaxed crystal, in r²SCAN+D4."], "structure": {"cell": {"a": 2.826, "b": 4.212, "c": 4.7}, "sites": [["Al", "2a", 0, 0.2246, 0], ["O", "2a", 0, 0.0014, 0.3417], ["O", "2a", 0, 0.5, 0.6458], ["H", "2a", 0, 0.3046, 0.5173]], "relaxed_in": "r²SCAN+D4", "starting_structure": "a measured one from the Crystallography Open Database"}, "values": {"bulk_modulus_in_GPa": 179, "shear_modulus_in_GPa": 152, "Young's_modulus_in_GPa": 355}, "notes_on_the_results": {"notes": ["Elastic constants in GPa (atoms relaxed under strains of about 1%, x along a and y in the plane of a and b): C₁₁ = 442, C₁₂ = 74.6, C₁₃ = 103, C₂₂ = 355, C₂₃ = 49.7, C₃₃ = 374, C₄₄ = 178, C₅₅ = 137, C₆₆ = 135.", "A polycrystal, by Hill's mean: bulk modulus 179 GPa, shear modulus 152 GPa, Young's modulus 355 GPa, Poisson's ratio 0.17.", "A scan of these strained cells with the program dftd4 found no sharp step in D4."]}, "run_times": {"this_calculation": ["Our DFT code, r²SCAN+D4 relaxation in a fixed cell for the elastic constants, 7 runs (8 atoms, 320 k-points): from 7 s (3 steps) to 16 s (5 steps) on 4 vCPUs (AMD EPYC), summing to 88 s.", "dftd4, D4 dispersion coefficients under strain (8 atoms): 2 s on 4 vCPUs (AMD EPYC).", "Together these used 6.0 vCPU-minutes."]}}